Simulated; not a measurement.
{"formula": "Ca2Ni3PtSn4", "space_group": "P-4m2", "property": "electric field gradients and quadrupole couplings", "method": {"name": "r²SCAN", "program": "our DFT code", "known_error": "These runs use's own PAW data, which differ from the ground state's."}, "notes": ["The gradients are for atoms at rest. Vzz is the tensor's principal value of largest size. A coupling is the size of eQVzz/h, for the isotope's tabulated quadrupole moment Q (Stone, IAEA, INDC(NDS)-0833, 2021). A site's number counts its element's sites in the structure's order.", "Spin–orbit coupling is left out, which can move the gradients at and beside Pt and Sn. In our tests it moved some heavy elements' by next to nothing, and Bi's in Bi₂Se₃ by over half.", "We haven't compared a gradient at Pt with measurement, so the known error doesn't cover it."], "caution": "Some of these results are doubtful; see the notes after them.", "structure": {"cell": {"a": 4.405, "c": 10.44}, "sites": [["Ca", "2g", 0, 0.5, 0.2458], ["Ni", "1a", 0, 0, 0], ["Ni", "2g", 0, 0.5, 0.6264], ["Pt", "1b", 0.5, 0.5, 0], ["Sn", "1c", 0.5, 0.5, 0.5], ["Sn", "1d", 0, 0, 0.5], ["Sn", "2g", 0, 0.5, 0.8648]], "relaxed_in": "r²SCAN", "starting_structure": "a calculated one from the Alexandria database"}, "values": {"sites": {"Ca": {"Vzz_1e21_V_per_m2": 0.46, "asymmetry": 0.33, "isotope": "43Ca", "quadrupole_coupling_size_MHz": 0.452, "highest_NQR_line_MHz": 0.096}, "Ni1": {"Vzz_1e21_V_per_m2": 0.54, "asymmetry": 0.0, "isotope": "61Ni", "quadrupole_coupling_size_MHz": 2.13, "highest_NQR_line_MHz": 1.06}, "Ni2": {"Vzz_1e21_V_per_m2": -2.03, "asymmetry": 0.07, "isotope": "61Ni", "quadrupole_coupling_size_MHz": 7.97, "highest_NQR_line_MHz": 3.99}, "Pt": {"Vzz_1e21_V_per_m2": 3.88, "asymmetry": 0.0, "Vzz_axis": "along c"}, "Sn1": {"Vzz_1e21_V_per_m2": -11.6, "asymmetry": 0.0}, "Sn2": {"Vzz_1e21_V_per_m2": -11.5, "asymmetry": 0.0}, "Sn3": {"Vzz_1e21_V_per_m2": -3.99, "asymmetry": 0.63}}}, "ground_state": {"method": "r²SCAN", "program": "our DFT code", "energy_above_hull_meV_per_atom": 69, "magnetic_order": "none"}, "notes_on_the_results": {"notes": ["At Pt, a coarser mesh of k-points changes the gradient by 10%.", "By Löwdin's projections in our DFT code, Pt's d orbitals hold 9.11 electrons, and dxy + dx²−y² − (dxz + dyz)/2 − dz² is −0.04, with z along the axis of Vzz. These counts move charge from anions to cations, so they compare only between sites with like neighbours, and to about 0.03 electron. A positive imbalance makes Vzz more positive, but uneven p orbitals, which aren't counted, often outweigh it.", "The gradient at Pt is what is left of large parts that cancel.", "The gradient at Ni1 and Ni2 is less sure than the known error says. In our repeats of gradients over 0.3 × 10²¹ V/m² that passed our other checks, our DFT code's and VASP's sizes differed by over a quarter at 17 of 48 sites of Ni, against 4% of the sites of most other elements.", "At Ca, Ni1, Ni2, Sn1, Sn2 and Sn3, a coarser mesh of k-points may change the gradient by up to a quarter, or by 0.04 × 10²¹ V/m² where it is small."]}, "run_times": {"this_property": ["Our DFT code, r²SCAN single point with electric field gradients (10 atoms, 1,960 k-points): 2.0 min on 4 vCPUs (Intel Xeon).", "Our DFT code, r²SCAN single point with electric field gradients on a coarser k-mesh as a check (10 atoms, 968 k-points): 2.2 min on 4 vCPUs (Intel Xeon).", "Our DFT code, r²SCAN single point (10 atoms, 432 k-points): 49 s on 4 vCPUs (AMD EPYC).", "Together these used 20 vCPU-minutes."]}}